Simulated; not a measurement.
{"formula": "SrRhBi", "space_group": "P2_1/c", "property": "Bader charges", "method": {"name": "r²SCAN+rVV10, with Bader's analysis of the density", "program": "our DFT code", "known_error": "In our tests on over 100 crystals, our DFT code's and VASP's mean charges of an element differed by 0.01 e in the median, and by about 0.3 e at most, in perchlorates, where our DFT code's match a calculation with all the electrons."}, "notes": ["A Bader charge is not an oxidation state: in a salt it's usually smaller, and in an alloy it also counts how the atoms share the space.", "Our own script averages the atoms' charges, and gives any maximum of the density on a bond between two like atoms of a non-metal or metalloid to those atoms.", "Electrons between the atoms, as in an electride, count as an atom's unless the density has a maximum there.", "The values leave out spin–orbit coupling."], "structure": {"cell": {"a": 6.777, "b": 6.818, "c": 8.454, "beta": 123.52}, "sites": [["Sr", "4e", 0.2126, 0.139, 0.4209], ["Rh", "4e", 0.3712, 0.5934, 0.321], ["Bi", "4e", 0.2522, 0.6318, 0.5682]], "relaxed_in": "r²SCAN+rVV10", "starting_structure": "a calculated one from the Alexandria database"}, "values": {"mean_charges_e": {"Sr": 1.38, "Rh": -0.95, "Bi": -0.43}, "mean_basin_volumes_Å3": {"Sr": 20.8, "Rh": 26.9, "Bi": 33.8}}, "ground_state": {"method": "r²SCAN+rVV10", "program": "our DFT code", "energy_above_hull_meV_per_atom": 62, "magnetic_order": "none"}, "run_times": {"this_property": ["Our DFT code, r²SCAN+rVV10 single point with Bader charges (12 atoms, 280 k-points): 20 s on 16 vCPUs (AMD EPYC)."]}}